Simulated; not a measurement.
{"formula": "Zr6Rh2N", "space_group": "C2/m", "property": "electric field gradients and quadrupole couplings", "method": {"name": "r²SCAN", "program": "dft", "known_error": "In our tests on 74 crystals, 83 quadrupole couplings of various elements lay typically 10% from the measured ones, and within 25% four times in five, though small ones can be far off."}, "notes": ["The gradients are for atoms at rest. Vzz is the tensor's principal value of largest size. A coupling is the size of eQVzz/h, for the isotope's tabulated quadrupole moment Q (Stone, IAEA, INDC(NDS)-0833, 2021). A site's number counts its element's sites in the structure's order."], "caution": "Some of these results are doubtful; see the notes after them.", "values": {"sites": {"Zr1": {"Vzz_1e21_V_per_m2": 4.38, "asymmetry": 0.32, "isotope": "91Zr", "quadrupole_coupling_size_MHz": 18.6, "highest_NQR_line_MHz": 5.48}, "Zr2": {"Vzz_1e21_V_per_m2": -4.01, "asymmetry": 0.35, "isotope": "91Zr", "quadrupole_coupling_size_MHz": 17.1, "highest_NQR_line_MHz": 5.01}, "Zr3": {"Vzz_1e21_V_per_m2": 5.32, "asymmetry": 0.01, "isotope": "91Zr", "quadrupole_coupling_size_MHz": 22.6, "highest_NQR_line_MHz": 6.79}, "Rh": {"Vzz_1e21_V_per_m2": 12.7, "asymmetry": 0.5}, "N": {"Vzz_1e21_V_per_m2": -0.68, "asymmetry": 0.51, "Vzz_axis": "along c", "isotope": "14N", "quadrupole_coupling_size_MHz": 0.334, "highest_NQR_line_MHz": 0.293}}}, "structure": {"cell": {"a": 11.229, "b": 3.344, "c": 9.028, "beta": 90.09}, "sites": [["Zr", "4i", 0.0649, 0, 0.7642], ["Zr", "4i", 0.3679, 0, 0.5557], ["Zr", "4i", 0.3688, 0, 0.9406], ["Rh", "4i", 0.2404, 0, 0.2667], ["N", "2a", 0, 0, 0]], "relaxed_in": "r²SCAN", "starting_structure": "a calculated one from the Alexandria database"}, "ground_state": {"method": "r²SCAN", "program": "dft", "energy_above_hull_meV_per_atom": 10, "magnetic_order": "none"}, "notes_on_the_results": {"notes": ["By Löwdin's projections, N's p orbital along the axis of Vzz holds 1.41 electrons, and the two across it 1.40 each on average. These counts move charge from anions to cations, so they compare only between sites with like neighbours, and to about 0.03 electron. In our tests an imbalance of under 0.2 electron followed the gradient poorly.", "At Zr1, Zr2, Zr3 and Rh, a coarser mesh of k-points may change the gradient by up to a quarter, or by 0.04 × 10²¹ V/m² where it is small."]}, "run_times": {"this_property": ["r²SCAN single point with electric field gradients, 2 runs (9 atoms): 15 s (1,176 k-points) and 31 s (2,304 k-points) on 16 vCPUs (AMD EPYC).", "r²SCAN single point (9 atoms, 576 k-points): 11 s on 16 vCPUs (AMD EPYC).", "Together these used 15 vCPU-minutes."]}}